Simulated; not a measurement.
{"material": "amorphous Y₀.₆Ti₀.₄O₁.₇ on monolayer MoS₂", "family": "amorphous insulators on monolayer channels", "design": {"channel": "MoS2", "host": "Y", "guest": "Ti", "share": 0.4, "nitrogen": 0}, "what": "band alignment of amorphous Y₀.₆Ti₀.₄O₁.₇ and monolayer MoS₂, as the mean of 13 stacks", "method": "A stack is periodic, with one perfect trigonal prismatic sheet of 12 formula units between the two faces of a film of the insulator. The film was melted and quenched alone by the learned potential PET-MAD, with every mass set to 25 u, and four hydrogens on each face, which extra anions balance (two H₂O in an oxide). Restraints kept it within 21 Å, the anions apart, and each hydrogen on an anion near its face. That potential, with D3's dispersion, laid the sheet on the film and set the stack's height. Then r²SCAN+rVV10 relaxed its atoms for up to about eight steps at Γ, and r²SCAN at one other k-point lined up the sheet and the film's middle by the potentials at their atoms. The insulator's edges are medians over 5 cells of the glass alone, which PET-MAD quenched and r²SCAN relaxed. They are from PBE0 with 1/ε∞ of exact exchange, in one snapshot of PET-MAD's zero-point and 300 K vibrations. The sheet is cut from the 2H crystal, as r²SCAN+rVV10 relaxes that. Its edges are the free sheet's in HSE06, each moved as spin–orbit coupling moves r²SCAN's. The code is our DFT code, but for the crystal, the spin–orbit shifts and the glass's ε∞, which are VASP's. VASP is version 6.6.1, in our patched build r9 for the channel, and its unpatched build for the permittivity. Stacks and cells of the glass are tested by their structures, with limits of our own, and those that fail are left out of the means. A stack fails if its film flew apart in the melt, if its film is polarised, if it holds a molecule of N₂, or if it partly crystallised. A cell of the glass fails for either of the last two reasons, and also counts as partly crystallised if neighbouring cations' bond-order vectors q₆ overlap by over 0.5 on average. One with a bond between two anions is also run in r²SCAN on 2×2×2 k-points, and fails unless it has a gap of at least 0.5 eV there. Any that fail several tests are counted under only one. The method's own check against measurements was made without these tests. A film counts as polarised if its ions' formal charges, such as −2 for O, add up to a dipole of over 15 e Å, or if its potential varies by over 1 eV with depth. That potential is r²SCAN's at the atoms, less the bulk glass's, averaged over each of six layers 3 Å deep, and without the part that the two surfaces share in the median of this design's films. In 3 of the 5 cells of the glass that count, the conduction edge passes over a different number of empty levels in the snapshot than at rest, so its shift with the vibrations is partly a change of level. The optical permittivity is from r²SCAN in VASP.", "check_against_measurements": {"summary": "This method failed its check, against 20 barriers for holes by photoemission on MoS₂ and WS₂ of one or more layers. A change of insulator was 1.31 eV off (root mean square), where 0.5 was allowed and predicting no change gives 1.28. The values were 1.0 eV off, and the worst, one each of TiO₂ and ZnO, 2.5 eV. Three changes of channel on silica were 0.95 eV off, against 0.57. Six conduction edges by internal photoemission were from 0.4 eV too low to 1.4 eV too high. These figures are from before hydrogen was tethered to the anions in the melt. The channel's gap, which the barrier for electrons subtracts, is unchecked, as are the density, the permittivity and the bonds.", "properties": {}}, "caveats": ["A stack has a gap if r²SCAN gives it over 0.3 eV at its one k-point. The others are averaged in, and the mean is unsound if they are the majority.", "By our own rule, a cell is partly crystallised if its cations' strongest Bragg peak is over half a perfect crystal's. Glassy ones have 0.15 to 0.4 of it, and some lie between.", "The hybrid's gaps of these glasses can miss those of real films by about 2 eV either way. Silica's is 9.9 eV against a measured 8.9 (Afanas'ev and Stesmans, 2000).", "The quick quench leaves defects in some films, such as molecules of water, or silicon with under four anions."], "caution": "Some of these results are doubtful; see the notes after them.", "percent_of_stacks_with_a_gap": 100.0, "channel_gap_ev": 2.088, "values": {"electron_barrier_ev": null, "hole_barrier_ev": 0.861, "insulator_gap_ev": null, "density_g_cm3": 4.39, "optical_permittivity": 4.054}, "standard_errors_of_sampling": {"electron_barrier_ev": null, "hole_barrier_ev": 0.132, "insulator_gap_ev": null, "density_g_cm3": 0.041, "optical_permittivity": 0.041}, "standard_deviation_between_stacks_ev": 0.398, "with_the_glass_edges_from": {"r2scan": {"electron_barrier_ev": 1.793, "hole_barrier_ev": -0.113}, "hse06": {"electron_barrier_ev": 2.276, "hole_barrier_ev": 0.579}, "dielectric_dependent_pbe0_at_rest": {"electron_barrier_ev": 2.653, "hole_barrier_ev": 0.932}}, "tests_of_the_structures": {"stacks": {"calculated": 15, "passed": 13, "polarised": 2}, "cells_of_the_glass": {"calculated": 6, "passed": 5, "partly_crystallised": 1}}, "estimate_for_four_sheets": {"how": "No such stack was calculated. Four free sheets' edges are placed by the potentials at their outermost sheet's atoms, in the monolayer's line-up. They are from a 6×6 k-mesh, which can widen the gap by about 0.1 eV.", "electron_barrier_ev": null, "hole_barrier_ev": 1.401, "channel_gap_ev": 1.541}, "definitions": "The barrier for holes is the channel's valence edge less the insulator's, and that for electrons is the insulator's conduction edge less the channel's. By our own rule, the glass's valence edge passes over one filled level for every 20 anions, which in oxides usually puts it 0.2 to 0.7 eV under the highest, and with nitrogen can put it further. Its conduction edge passes over up to as many empty levels that are spread over fewer than ten atoms.", "notes_on_the_results": {"caveats": ["The barriers rest on the dipoles of the film's faces, which the potential and the assumed amount of hydrogen set, and the standard errors leave that out. The potential feels no long-range field, and nothing keeps a film unpolarised. So a stack's barriers are for the film's middle, between faces whose own can differ by up to 1 eV in the stacks that count. An insulator that is grown on a sheet may meet it quite differently, and its screening of the sheet's gap isn't included."], "why_null": "Values of electron_barrier_ev and insulator_gap_ev that aren't known to be sound are left out."}, "run_times": ["r²SCAN and HSE06 on the channel in our DFT code, 2 runs (3 to 12 atoms): 8 to 30 s each on 16 vCPUs (AMD EPYC, Intel Xeon).", "melt, quench and vibrations of the glass with PET-MAD, 6 runs (100 atoms): 2,021 to 2,573 s each on 4 vCPUs (AMD EPYC).", "r²SCAN relaxation of the glass in our DFT code, 6 runs (100 atoms): 117 to 569 s each on 16 vCPUs (AMD EPYC, Intel Xeon).", "levels of the glass in our DFT code, once with HSE06 and twice with dielectric-dependent PBE0, 6 runs (100 atoms): 233 to 410 s each on 16 vCPUs (AMD EPYC, Intel Xeon).", "melt and quench of the film with PET-MAD, 16 runs (120 atoms): 960 to 2,424 s each on 4 vCPUs (AMD EPYC, Intel Xeon).", "relaxation of the sheet on the film with PET-MAD and D3, 16 runs (156 atoms): 257 to 1,316 s each on 4 vCPUs (AMD EPYC, Intel Xeon).", "r²SCAN+rVV10 relaxation of the stack in our DFT code, 15 runs (156 atoms): 80 to 132 s each on 16 vCPUs (AMD EPYC, Intel Xeon).", "r²SCAN+rVV10 relaxation of the stack in our DFT code, with no result as it stopped with an error, 2 runs: 105 to 126 s each on 16 vCPUs (AMD EPYC)."]}